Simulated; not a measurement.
{"title": "I₂ breaking the last Si–Si back bond of (*Si)SiI₃, on Si(111), with one H on each top Si atom (after 2 HI)", "sort": "cleavage of the last back bond", "process": "chemical etching, by neutral molecules or atoms in a vacuum, with no ions, light or solvent", "equation": "(*Si)SiI₃ + I₂(g) → *SiI + SiI₄(g)", "notation": "A star marks an atom that is bound to the rest of the solid, a dot a dangling bond, and (g) one molecule or atom in the gas.", "surface": "Si(111), with one H on each top Si atom. On the reacting Si atom, I took the place of H. The surface had already been through (*Si)₃SiI + HI(g) → (*Si)₂SiI₂ + *SiH. Then came (*Si)₂SiI₂ + HI(g) → (*Si)SiI₃ + *SiH. Each earlier step gave the lowest such product that a search found, whatever its barrier.", "molecules": ["I₂, iodine"], "series": [{"series": "A molecule breaks one of a surface atom's bonds (the proton's relay: none; the surface: Si(111), with one H on each top Si atom; the site: 1; the bond: to *Si (a back bond); the atom's end groups: I₃; the atom's bonds to the solid: 1; the earlier steps: 2 × HI)", "what_changes": "the etchant", "here": "I₂"}, {"series": "A molecule breaks one of a surface atom's bonds (the etchant: I₂; the proton's relay: none; the atom's end groups: I₃; the atom's bonds to the solid: 1; the earlier steps: 2 × HI; the kind of bond: one to the solid)", "what_changes": "the surface and its site", "here": "Si(111), with one H on each top Si atom; site 1; (*Si)SiI₃; bond to *Si (a back bond)"}, {"series": "A molecule breaks one of a surface atom's bonds (the etchant: I₂; the proton's relay: none; the surface: Si(111), with one H on each top Si atom; the site: 1; the atom's end groups at first: I; the kind of bond: one to the solid; the earlier steps' gas: HI)", "what_changes": "the number of earlier steps on that atom", "here": "2, (*Si)SiI₃, bond to *Si (a back bond)"}, {"series": "A molecule breaks one of a surface atom's bonds (the etchant: X₂; the proton's relay: none; the surface: Si(111), with one H on each top Si atom; the site: 1; the bond: to *Si (a back bond); the atom's end groups: X₃; the atom's bonds to the solid: 1; the earlier steps: 2 × HX)", "what_changes": "the halogen X", "here": "I"}], "method": {"slab": "The slab was cut from the bulk crystal, with 3 bilayers and an H-capped back. The lowest bilayer and its H are held. For this record DFT relaxed all but the 27 held atoms of the slab's 76 (Si₅₄H₁₉I₃), in a periodic cell of 11.53 by 11.53 Å at 120° (1.15 nm²) that is 30 Å high. The cell's sides and the held atoms' places were set beforehand, with our DFT code, another plane-wave PAW code.", "dft": "Plane-wave PAW DFT in VASP 6.6.1, with a cutoff of 500 eV, a 2×2 mesh of k-points shifted from Γ by 0.5 and 0.5 of a step, Gaussian smearing of 0.01 eV and a dipole correction. Each gas is one molecule in a box, at the same cutoff. The PAW datasets are VASP's H_GW, I and Si, whose projectors are applied in real space on slabs. Structures were converged on r²SCAN+rVV10's own forces, to 0.03 eV/Å unless a doubt says otherwise, by our optimiser, in which a learned potential only chooses the next point. Each energy is then a single point from a fresh start, with its total moment held at a whole number. Where a closed shell on a slab had orbitals that polarise easily, or a narrow gap, a start with opposed moments was tried too, and a triplet if that won, if the gap was narrow or, in r²SCAN+rVV10, if one atom had filled and empty levels close together. A molecule with a small gap was tried at other total moments. Other methods began from r²SCAN+rVV10's moments, and on a slab kept an open shell's total. The lowest state is given, and that search can miss a lower one. The values in HSE06-D3(BJ), rev-vdW-DF2 and RPBE are such single points on r²SCAN+rVV10's structures, and not those methods' own minima or saddles. RPBE has no dispersion term, so can put a state that dispersion binds, as it does a large adsorbed molecule, far too high. Short launches in RPBE start each run, seed its spins, and print the charges of r²SCAN+rVV10's orbitals, which they then hold still. Their energies and forces, of which VASP can warn, aren't used. HSE06's exact exchange is on VASP's coarser grid (PRECFOCK = Fast), which by an estimate puts about 1% of such cases off by 0.02 to 0.05 eV, or over 10% of a small value.", "search": "Paths were searched with the potential PET-MAD (PET-MAD-S 1.6, learned from r²SCAN without spin), with D3(BJ) added. From 1 choice of reacting atoms it relaxed 100 poses with the bonds half made, tried to climb from 8 of them to saddles, and drove the bonds from 26 other starts, and found 3 paths, repeats included. 3 of the lowest paths were then tried in DFT. The record gives one that runs downhill from the gas if there is one, and otherwise the lowest, preferring those without side reactions. Each saddle has a negative curvature in DFT, and was followed down on both sides. A lower path, or another reaction altogether, may exist. Any barrier between the gas and the path's start wasn't searched for in DFT. Beside those counts, a second search from 28 new starts, with another learned potential, offered DFT two further paths. Paths that begin after some other reaction were refused. That was so for 4 of the first search's tries, so another reaction may come first. The lowest product was also sought by a second search, from new starts. In a further try DFT led the etchant to the bond along 2 open lines, which PET-MAD had helped to choose. On a line, one of the etchant's atoms was held near points 0.2 Å apart while the rest relaxed roughly, and was then let go. Saddles were sought freely from the humps of any line that ended as asked. Of 2 starts, none gave the step's new bonds with no other change, and 2 took the etchant to another atom or bond.", "zero_point_terms": "They are harmonic, from the vibrations of 12 atoms at and around the reacting bonds, with all the others held. DFT's are from central differences of 0.03 Å, which soften the turning of an X–H, so that a free H₂'s or HF's reads up to about 200i cm⁻¹. "}, "known_errors": ["Where 17 saddles from the same search were set against experiments, mostly for small molecules on silicon and metals, r²SCAN+rVV10's energy from the gas was off by 0.38 eV on average (70% of their mean size), and too low in 16. Against seven measured activation energies of eliminations from silanes, halodisilanes and germanes in the gas, r²SCAN+rVV10 with zero-point terms was off by 0.18 eV on average (8%), and missed our mark on the changes between like reactions (0.28 eV off, or about 100% of their mean size). On those molecules ωB97M-V (7%) and CCSD(T) (5%) met our marks. The highest step of one atom's removal didn't predict the measured activation energies of eight whole etches of Si and SiO₂, and missed our mark. Three of those, all by halogens or their atoms, had a stage for which no path to a stable product was found, and the other five were off by 0.8 eV on average (about 80%). These checks, and any counts of repeated searches, are from calculations in our DFT code, another code. The quickest 26 of 28 steps that were searched afresh in both codes had the same sort of outcome, though in one a search found only a part of the path. Their r²SCAN+rVV10 barriers and other energies differed by a mean 0.018 eV (under 2%), and by at most 0.05 eV but for two reaction energies (0.13 and 0.28 eV), whose searches probably found different products. The other 2 weren't compared.", "In a random 44 steps with a whole barrier, a harder search from another seed moved that by a mean 0.04 eV (3%), and lowered no highest saddle by over 0.05 eV, but in two it found only a barrier 0.3 or 0.5 eV (5 or 48%) higher. Of eight with a partial or stray path, it lowered one by 1.05 eV (75% of those barriers' mean). Of 11 with no barrier, it gave a saddle in one. ", "Energies are electronic ones, extrapolated to no smearing, with no zero-point, thermal or entropy terms and no spin–orbit coupling. They hold for this slab and coverage, and the slab's size wasn't varied for this case.", "A surface that earlier steps prepared may not be in its lowest form. ", "The earlier steps leave the group in a pit, where its neighbours' new atoms can press on it, and its leaving relieves that strain. "], "doubts": ["In this step both of the molecule's halves form new bonds. A step in which one atom is taken and the rest escapes as a radical wasn't searched, and may be easier.", "Some of these results are doubtful; see the notes after them."], "reacting_bonds": {"mechanism_searched": "The reacting Si atom gains I, and the Si atom from which it parts gains I.", "site_and_mechanism": "directly", "bonds_to_form": ["Si46–I77", "Si45–I78"], "bonds_to_break": ["I77–I78", "Si46–Si45"]}, "outcome": "Two saddles were found on the path. The etchant first binds elsewhere (Si37–I77), so the path includes its moves there and back.", "values": [{"quantity": "barrier, from where the etchant first binds, with further reactions", "definition": "The energy of saddle 2 less that of intermediate 1. It's the path's largest rise from a minimum to a later saddle. It isn't that of the equation as written, since other bonds have changed too (in intermediate 1, Si45–H74 formed, and Si37–H74 parted).", "eV": {"r²SCAN+rVV10": 1.62, "HSE06-D3(BJ)": 1.66, "rev-vdW-DF2": 1.4, "RPBE": 1.63}}, {"quantity": "saddle's energy from the gas", "definition": "The energy of saddle 1 less that of the reactants apart. It's negative where the saddle lies below the gas's level.", "eV": {"r²SCAN+rVV10": 0.68, "HSE06-D3(BJ)": 0.53, "rev-vdW-DF2": 0.44, "RPBE": 1.09}}, {"quantity": "reverse barrier, for a part of the step, with further reactions", "definition": "The energy of saddle 1 less that of intermediate 1. It's the largest such rise on the way back from the path's end. Each method takes its own largest such value, among the sound states that it calculated, so in RPBE it's from the path's end to saddle 1. It isn't that of the equation as written, since other bonds have changed too (in intermediate 1, Si45–H74 formed, and Si37–H74 parted).", "eV": {"r²SCAN+rVV10": 2.82, "HSE06-D3(BJ)": 2.66, "rev-vdW-DF2": 2.37, "RPBE": 3.07}}, {"quantity": "adsorption energy", "definition": "The energy of the adsorbed complex less that of the reactants apart. It's negative where the gas binds, before it reacts. Only places near the reacting sites were searched.", "eV": {"r²SCAN+rVV10": -0.53, "HSE06-D3(BJ)": -0.71, "rev-vdW-DF2": -0.62, "RPBE": 0.04}}, {"quantity": "reaction energy", "definition": "The energy of the products apart less that of the reactants apart. It's negative where the step releases energy. The surface after was relaxed from this path's end, and may not be in its lowest form.", "eV": {"r²SCAN+rVV10": -1.69, "HSE06-D3(BJ)": -1.38, "rev-vdW-DF2": -1.41, "RPBE": -2.13}}, {"quantity": "reaction energy before anything leaves", "definition": "The energy of the path's end less that of the reactants apart.", "eV": {"r²SCAN+rVV10": -1.97, "HSE06-D3(BJ)": -1.84, "rev-vdW-DF2": -1.72, "RPBE": -1.98}}, {"quantity": "desorption energy of what leaves", "definition": "The energy of the products apart less that of the path's end. It includes the surface's relaxation afterwards, and no barrier to it was searched for.", "eV": {"r²SCAN+rVV10": 0.28, "HSE06-D3(BJ)": 0.46, "rev-vdW-DF2": 0.31, "RPBE": -0.14}}], "notes": ["Where two minima follow each other on the path, the saddle between them wasn't located. They can differ in conformation or in bonding.", "A separate search over sites and conformers found no product of this equation alone that lies more than 0.05 eV below this path's."], "states": {"about": "All of these are r²SCAN+rVV10's, unless a key names another method. An atom's number is its place in the cell, and a bonded neighbour is any atom within about 1.3 times the sum of the covalent radii, which at a saddle can be a mere contact. Energies count from the surface before the step, with any arriving gas far away. An imaginary wavenumber is from DFT's curvature along a direction that the optimiser's model gave, so its size is roughly a lower limit. Stiff vibrations are the harmonic ones above 1300 cm⁻¹, of the atoms around the reacting bonds alone. A slab's gap and edges are those of the whole thin slab at its k-points, surface states and underside included, so they aren't the material's own. Those points omit Γ, so they can overstate even the slab's gap, and serve only to compare states. Where a molecule has no bound empty level, its LUMO is a state of its box. The dipole is the whole cell's, and is positive where its positive end is on top. Bader's charges are left out where their basins were doubtful, and on a slab with covalent bonds between like atoms, where their signs can mislead. Hirshfeld's are on another scale, and are usually several times smaller. ", "in_order": [{"state": "the surface before the step", "is": "a minimum", "lengths_Å": {"Si46–Si45": 2.48}, "stiff_vibrations_per_cm": [2187, 2188], "bonded_neighbours_Å": {"Si45": "Si54 2.35, Si48 2.35, Si46 2.48, Si30 2.54", "Si46": "I75 2.46, I73 2.46, I72 2.50, Si45 2.48"}, "hirshfeld_charges_e": {"Si45": 0.04, "Si46": 0.16}, "gap_eV": {"r²SCAN+rVV10": 1.39, "HSE06-D3(BJ)": 1.82}, "band_edges_from_the_vacuum_eV": {"r²SCAN+rVV10": {"highest_filled": -5.39, "lowest_empty": -4.0}, "HSE06-D3(BJ)": {"highest_filled": -5.66, "lowest_empty": -3.83}}, "dipole_e_Å": -0.19}, {"state": "the arriving gas", "is": "a molecule of I₂", "lengths_Å": {"I77–I78": 2.67}, "bonded_neighbours_Å": {"I77": "I78 2.67", "I78": "I77 2.67"}, "hirshfeld_charges_e": {"I77": 0.0, "I78": 0.0}, "homo_lumo_gap_eV": {"r²SCAN+rVV10": 2.16, "HSE06-D3(BJ)": 2.98}}, {"state": "the adsorbed complex", "is": "a minimum off the path, the lowest that was found with the gas whole, which may lie at another site", "energy_eV": -0.53, "lengths_Å": {"I77–I78": 2.73, "I77–I72": 3.34, "I77–H65": 2.92}, "stiff_vibrations_per_cm": [2176, 2208], "bonded_neighbours_Å": {"H65": "Si48 1.48", "I72": "Si46 2.55, I77 3.34", "I77": "I78 2.73, I72 3.34", "I78": "I77 2.73"}, "hirshfeld_charges_e": {"H65": -0.1, "I72": 0.04, "I77": 0.01, "I78": -0.04}, "gap_eV": {"r²SCAN+rVV10": 1.26, "HSE06-D3(BJ)": 1.71}, "dipole_e_Å": -0.34, "other_bonds_since_the_reactants": "I72–I77 formed"}, {"state": "the path's start", "is": "a minimum", "energy_eV": -0.47, "lengths_Å": {"Si46–I77": 5.74, "Si45–I78": 6.78, "I77–I78": 2.71, "Si46–Si45": 2.5}}, {"state": "saddle 1", "is": "a saddle", "energy_eV": 0.68, "lengths_Å": {"Si46–I77": 5.69, "Si45–I78": 4.77, "I77–I78": 2.72, "Si46–Si45": 3.31}, "angles_deg": {"I78–I77–Si46": 20, "Si45–Si46–I77": 110, "I77–I78–Si45": 173, "Si46–Si45–I78": 43}, "stiff_vibrations_per_cm": [2200, 2201], "bonded_neighbours_Å": {"Si45": "Si48 2.33, Si54 2.33, Si30 2.45", "Si46": "I73 2.51, I75 2.51, I72 2.54", "I77": "I78 2.72", "I78": "I77 2.72"}, "hirshfeld_charges_e": {"Si45": 0.1, "Si46": 0.1, "I77": 0.03, "I78": 0.11}, "gap_eV": {"r²SCAN+rVV10": 0.58, "HSE06-D3(BJ)": 0.93}, "dipole_e_Å": -0.54}, {"state": "intermediate 1", "is": "a minimum", "energy_eV": -2.14, "lengths_Å": {"Si46–I77": 6.37, "Si45–I78": 5.42, "I77–I78": 3.97, "Si46–Si45": 7.0}, "stiff_vibrations_per_cm": [2155, 2168], "bonded_neighbours_Å": {"Si45": "H74 1.47, Si30 2.32, Si48 2.32, Si54 2.33", "Si46": "I73 2.44, I75 2.44, I72 2.44, I78 2.44", "I77": "Si37 2.59", "I78": "Si46 2.44"}, "hirshfeld_charges_e": {"Si45": 0.04, "Si46": 0.17, "I77": -0.01, "I78": -0.01}, "gap_eV": {"r²SCAN+rVV10": 1.51, "HSE06-D3(BJ)": 1.94}, "dipole_e_Å": -0.1, "other_bonds_since_the_reactants": "Si37–I77, Si45–H74 and Si46–I78 formed, and Si37–H74 parted"}, {"state": "intermediate 2", "is": "a minimum", "energy_eV": -0.65, "lengths_Å": {"Si46–I77": 3.96, "Si45–I78": 2.96, "I77–I78": 3.26, "Si46–Si45": 4.57}, "other_bonds_since_the_reactants": "Si46–I78 formed"}, {"state": "saddle 2", "is": "a saddle", "energy_eV": -0.52, "lengths_Å": {"Si46–I77": 3.16, "Si45–I78": 2.84, "I77–I78": 3.24, "Si46–Si45": 4.72}, "angles_deg": {"I78–I77–Si46": 48, "Si45–Si46–I77": 99, "I77–I78–Si45": 175, "Si46–Si45–I78": 29}, "stiff_vibrations_per_cm": [2177, 2178], "bonded_neighbours_Å": {"Si45": "Si48 2.33, Si54 2.33, Si30 2.43, I78 2.84", "Si46": "I75 2.44, I73 2.44, I72 2.52, I78 2.61", "I77": "I78 3.24", "I78": "Si46 2.61, Si45 2.84, I77 3.24"}, "hirshfeld_charges_e": {"Si45": 0.06, "Si46": 0.18, "I77": -0.25, "I78": 0.19}, "gap_eV": {"r²SCAN+rVV10": 1.01, "HSE06-D3(BJ)": 1.41}, "dipole_e_Å": -0.51}, {"state": "the path's end", "is": "a minimum", "energy_eV": -1.97, "lengths_Å": {"Si46–I77": 2.44, "Si45–I78": 2.57, "I77–I78": 4.07, "Si46–Si45": 6.61}, "stiff_vibrations_per_cm": [2170, 2172], "bonded_neighbours_Å": {"Si45": "Si48 2.33, Si54 2.33, Si30 2.48, I78 2.57", "Si46": "I75 2.44, I73 2.44, I77 2.44, I72 2.44", "I77": "Si46 2.44", "I78": "Si45 2.57"}, "hirshfeld_charges_e": {"Si45": 0.08, "Si46": 0.17, "I77": -0.03, "I78": 0.01}, "gap_eV": {"r²SCAN+rVV10": 1.51, "HSE06-D3(BJ)": 1.94}, "dipole_e_Å": -0.09}, {"state": "the surface after the step", "is": "a minimum", "lengths_Å": {"Si45–I78": 2.58}, "stiff_vibrations_per_cm": [2167, 2170], "bonded_neighbours_Å": {"Si45": "Si48 2.33, Si54 2.33, Si30 2.48, I78 2.58", "I78": "Si45 2.58"}, "hirshfeld_charges_e": {"Si45": 0.09, "I78": 0.01}, "gap_eV": {"r²SCAN+rVV10": 1.52, "HSE06-D3(BJ)": 1.94}, "band_edges_from_the_vacuum_eV": {"r²SCAN+rVV10": {"highest_filled": -5.27, "lowest_empty": -3.75}, "HSE06-D3(BJ)": {"highest_filled": -5.51, "lowest_empty": -3.57}}, "dipole_e_Å": -0.11}, {"state": "the leaving gas", "is": "a molecule of SiI₄", "lengths_Å": {"Si46–I77": 2.44}, "bonded_neighbours_Å": {"Si46": "I75 2.44, I73 2.44, I77 2.44, I72 2.44", "I77": "Si46 2.44"}, "hirshfeld_charges_e": {"Si46": 0.17, "I77": -0.04}, "homo_lumo_gap_eV": {"r²SCAN+rVV10": 3.63, "HSE06-D3(BJ)": 4.26}}]}, "structures": {"about": "Positions in Å of the reacting groups and the atoms that hold them, with the vacuum along +z. The minima and saddles are r²SCAN+rVV10's. The slab is periodic in its plane, so two bonded atoms may be printed a cell apart.", "the path's start": "Si30 3.85 2.29 11.64; Si45 3.86 2.03 14.17; Si46 3.78 2.89 16.51; Si48 5.92 0.97 14.53; Si54 1.81 0.95 14.57; I72 4.10 0.80 17.86; I73 5.47 4.48 17.46; I75 1.71 3.76 17.49; I77 2.05 9.45 18.74; I78 3.70 7.32 18.40", "saddle 1": "Si30 3.85 2.27 11.59; Si45 3.85 1.98 14.03; Si46 3.85 2.46 17.30; Si48 5.90 1.03 14.57; Si54 1.79 1.03 14.57; I72 3.84 -0.06 17.51; I73 5.92 2.93 18.64; I75 1.78 2.93 18.65; I77 3.85 8.04 18.41; I78 3.84 5.73 16.99", "saddle 2": "Si30 3.84 2.28 11.55; Si45 3.84 1.99 13.97; Si46 3.88 2.69 18.64; Si48 5.86 0.98 14.56; Si54 1.83 0.98 14.56; I72 3.85 0.23 18.09; I73 6.02 2.84 19.80; I75 1.78 2.90 19.84; I77 3.93 5.85 18.65; I78 3.86 3.70 16.23", "the path's end": "Si30 3.85 2.31 11.59; Si45 3.85 2.00 14.05; Si46 4.15 0.76 20.54; Si48 5.85 0.93 14.57; Si54 1.84 0.94 14.57; I72 3.91 -0.43 18.42; I73 5.82 -0.36 21.91; I75 2.00 0.78 21.69; I77 4.87 3.06 20.14; I78 3.86 3.40 16.21"}, "notes_on_the_results": {"doubts": ["Intermediate 2 lies 1.49 eV above intermediate 1. No path up to it was converged, so a higher saddle may lie there.", "By intermediate 1, Si45–H74 formed, and Si37–H74 parted too. The equation doesn't show that, and the energies include it."]}, "run_times": ["r²SCAN+rVV10 relaxation in VASP, with the learned potential PET-MAD choosing the steps (72 atoms): 437 s on 16 vCPUs (AMD EPYC).", "r²SCAN+rVV10 single point in VASP, after a rough start in RPBE, 23 runs (72 to 78 atoms): 224 to 2,860 s each on 32 vCPUs (AMD EPYC, Intel Xeon).", "search for the lowest product with the learned potential PET-MAD and D3(BJ), 3 runs (74 to 78 atoms): 126 to 253 s each on 16 vCPUs (AMD EPYC).", "r²SCAN+rVV10 relaxation in VASP, with the learned potential PET-MAD choosing the steps, 16 runs (72 to 78 atoms): 199 to 1,101 s each on 32 vCPUs (AMD EPYC, Intel Xeon).", "r²SCAN+rVV10 relaxation of a molecule in VASP, with the learned potential PET-MAD choosing the steps, 4 runs (2 to 5 atoms): 52 to 175 s each on 8 vCPUs (AMD EPYC, Intel Xeon).", "r²SCAN+rVV10 single point of a molecule in VASP, after a rough start in RPBE, 4 runs (2 to 5 atoms): 125 to 591 s each on 8 vCPUs (AMD EPYC, Intel Xeon).", "relaxations with the learned potential PET-MAD and D3(BJ) (76 atoms): 92 s on 8 vCPUs (Intel Xeon).", "search for the step's paths with the learned potential PET-MAD and D3(BJ) (78 atoms): 7,212 s on 16 vCPUs (AMD EPYC).", "starts for a second search with the learned potential PET-MAD and D3(BJ) (78 atoms): 322 s on 8 vCPUs (AMD EPYC).", "searches for saddles and their ends with a learned potential, and not DFT (78 atoms): 213 s on one shared H100.", "single points on a second search's paths with the learned potential PET-MAD and D3(BJ) (78 atoms): 93 s on 4 vCPUs (Intel Xeon).", "r²SCAN+rVV10 search for saddles and their ends in VASP, with the learned potential PET-MAD choosing the steps (78 atoms): 12,515 s on 32 vCPUs (AMD EPYC).", "first guesses at the step's saddles with the learned potential PET-MAD and D3(BJ) (78 atoms): 326 s on 16 vCPUs (AMD EPYC).", "relaxations with a learned potential, and not DFT (73 atoms): 24 s on one shared H100.", "checks of the proposed structures with the learned potential PET-MAD and D3(BJ) (78 atoms): 31 s on 8 vCPUs (AMD EPYC).", "rev-vdW-DF2 single point of a molecule in VASP, after a rough start in RPBE, 2 runs (2 to 5 atoms): 282 to 988 s each on 8 vCPUs (AMD EPYC).", "RPBE single point of a molecule in VASP, after a rough start in RPBE, 2 runs (2 to 5 atoms): 59 to 427 s each on 8 vCPUs (Intel Xeon).", "HSE06-D3(BJ) single point of a molecule in VASP, after a rough start in RPBE, 2 runs (2 to 5 atoms): 33 to 81 s each on 8 vCPUs (Intel Xeon).", "rev-vdW-DF2 single point in VASP, after a rough start in RPBE, 7 runs (73 to 78 atoms): 247 to 1,322 s each on 16 vCPUs (AMD EPYC, Intel Xeon).", "RPBE single point in VASP, after a rough start in RPBE, 7 runs (73 to 78 atoms): 198 to 510 s each on 16 vCPUs (AMD EPYC, Intel Xeon).", "HSE06-D3(BJ) single point in VASP, after a rough start in RPBE, 7 runs (73 to 78 atoms): 836 to 8,424 s each on 32 vCPUs (AMD EPYC, Intel Xeon).", "r²SCAN+rVV10 force constants by finite differences in VASP, 7 runs (73 to 78 atoms): 3,633 to 10,126 s each on 32 vCPUs (AMD EPYC).", "r²SCAN+rVV10 force constants by finite differences in VASP, 2 runs (2 to 5 atoms): 332 to 677 s each on 8 vCPUs (AMD EPYC).", "search for open lines to the bond with the learned potential PET-MAD and D3(BJ) (78 atoms): 173 s on 16 vCPUs (Intel Xeon).", "r²SCAN+rVV10 search for a direct attack in VASP, with the learned potential PET-MAD choosing the steps, 2 runs (78 atoms): 3,820 to 8,525 s each on 32 vCPUs (AMD EPYC, Intel Xeon)."]}